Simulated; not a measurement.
{"formula": "Am3TaO6Cl3", "space_group": "P6_3/m", "property": "magnetic ground state among collinear orders", "method": {"name": "r²SCAN", "program": "dft", "known_error": "On compounds of Ce, Yb and the actinides in our tests, it told rightly whether a magnet has a net moment or is an antiferromagnet in 29 of 41, and gave moments to 30 of 43 that have no magnetic order."}, "notes": ["The moments are spins alone, and a site's is that within a sphere whose radius is about 0.4 of its atom's shortest bond.", "The values with spin–orbit coupling rest on a further run, with no atom moved and the spins started along c. All the others leave it out.", "The polarisation is averaged over about 0.1 eV.", "Nearly all the compounds of Am from which the hull is built are copies of like elements' compounds, so a missing competing phase is likelier than usual.", "A partly filled 5f shell has several states in r²SCAN, and a calculation can end in one that is up to 0.1 eV per atom above the lowest, with another gap and another ranking of the magnetic orders. In our tests against measurement, r²SCAN bound trivalent americium too weakly, by about 0.8 eV for each Am atom, and tetravalent by 0.4. So it can make americium divalent where it really isn't.", "The moments on americium are the spins alone, without the orbital moment, which opposes the spin and is usually as large or larger. The real moments on americium, and their order, may be quite different, or they may vanish.", "Without a U, r²SCAN can turn an insulating oxide or halide with moments into a metal.", "r²SCAN can give a metal moments that are too large, or that the real one lacks, and can choose the wrong order."], "caution": "Some of these results are doubtful; see the notes after them.", "structure": {"cell": {"a": 9.159, "c": 5.345}, "sites": [["Am", "6h", 0.4081, 0.0912, 0.25], ["Ta", "2c", "1/3", "2/3", 0.25], ["O", "12i", 0.1553, 0.517, 0.0102], ["Cl", "6h", 0.0522, 0.8117, 0.25]], "relaxed_in": "r²SCAN", "starting_structure": "a guess, made by putting other elements into another crystal's structure, with its cell estimated from like compounds, by learned potentials and a fit to DFT's volumes"}, "values": {"magnetic_order": "ferromagnetic", "kind_of_order_is_decided_in_this_method": true, "net_moment_μB_per_formula_unit": 17.0, "magnetisation_T": 1.02, "site_moments_μB": {"Am": 5.26, "O": -0.07}, "spin_polarisation_at_fermi_level_percent": 100, "whole_band_gap_of_the_insulating_spin_eV": 4.08, "with_spin_orbit": {"sizes_of_spin_moments_μB": {"Am": 5.07}, "net_spin_moment_μB_per_formula_unit": 16.52}, "without_it_on_the_same_k_points": {"sizes_of_spin_moments_μB": {"Am": 5.26}, "net_spin_moment_μB_per_formula_unit": 17.0}, "list_of_orders": [{"order": "parallel spins", "energy_meV_per_magnetic_atom": 0}, {"order": "spins opposed in half of the Am–Am pairs at 3.95 Å, none at 3.98 Å and none at 5.89 Å", "energy_meV_per_magnetic_atom": 14.0}, {"order": "spins opposed in 2/3 of the Am–Am pairs at 3.95 Å, 2/3 at 3.98 Å and none at 5.89 Å", "energy_meV_per_magnetic_atom": 19.3}, {"order": "spins opposed in 1/3 of the Am–Am pairs at 3.95 Å, 2/3 at 3.98 Å and none at 5.89 Å", "energy_meV_per_magnetic_atom": 19.8}]}, "ground_state": {"method": "r²SCAN", "program": "dft", "energy_above_hull_meV_per_atom": 0}, "notes_on_the_results": {"notes": ["By their coarse meshes of k-points, the list's energies can be several meV off.", "The pairs that Cl bridges at over 140° are Am–Cl–Am at 5.89 Å (168°).", "This is the lowest state found from nine collinear starts. The list's distances and energies, per Am, are from rougher runs with fewer k-points, on the structure relaxed from parallel spins. With the full k-points, and relaxed only where that promised a gain, the best other state lies 14.0 meV per Am higher. The list leaves out further states, from +22 up.", "The ground state's Fermi level lies about 0.1 eV below a gap of about 0.4 eV, with 2 holes between them for every 26 atoms. It is a half-metal, with its gap in the minority spin. r²SCAN puts the filled 5f levels of americium too high and the empty ones too low, which can close a gap, and then makes its magnetic order and spin polarisation unreliable."]}}